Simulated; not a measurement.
{"film": "amorphous As₂Se₃", "guest": "Sr", "charge": "0", "method": "Plane-wave PAW DFT in our DFT code, at Γ, in fixed periodic cells with one added atom of the guest. Many starts were proposed by a learned potential, and r²SCAN found every structure here, with a cutoff of 330 eV, coarse grids and a held total spin. Energies are single points at those structures, with a free spin and the program's search for lower electronic states, in r²SCAN, r²SCAN+rVV10 and PBEsol at 570 eV, and in HSE06 and DD-PBE0 at 510 eV. (The cutoffs are smooth, and the program's warnings quote their upper ends, 10% higher.) Another method may prefer another site, spin or path than r²SCAN's. DD-PBE0 is PBE0 with 1/ε∞ of exact exchange, here 0.13. A full shell with a wide gap was tested for a magnetic state only in r²SCAN. There is no spin–orbit coupling, and no thermal or zero-point term. A cell's highest filled and lowest empty Kohn–Sham levels are given where they lie at the guest, shifted for its images, which can put them outside the gap.", "cells": "The film is modelled by 6 periodic cells, with no surface, which were chosen from 10 for a low energy and a wide gap. First a learned NEP potential quenched them from the melt at a median rate of about 0.5 K/ps under 0.3 GPa, and the learned PET-MAD-S 1.6 annealed those. r²SCAN, in an earlier build of our DFT code, then aged each by keeping whichever of over 100 local disturbances lowered it, and r²SCAN+rVV10 relaxed it to zero stress. This record uses 2 of them.", "check_against_measurements": "This film and charge haven't been checked. In the method's main check, which it missed, singly charged ions' barriers in SiO₂ and As₂Se₃ were about a quarter too low. Six looser comparisons were from 56% too low to 31% too high, and four disputed or doubtful measurements were missed by factors of 2 to 9.", "known_errors": "Cells' barriers scatter by a median 21% of their mean. A missed chain leaves a barrier too high, and a missed site too low. Searched twice as hard from another seed, 11 barriers under 2.8 eV moved by a mean of 7% (37% at worst). Higher ones are usually too high: 11 moved by a mean of 12% (39% at worst), mostly downwards. The RPA, at r²SCAN's structures, differed from 113 full shells' barriers by a mean of 4%, and VASP's r²SCAN from 14 barriers by 1%. In cells four times as large, 9 barriers at charge +1 moved by a mean of 1.4%, and 3 other saddles weren't found again. Real films have rarer and deeper traps, and other defects, than a few small cells do.", "film_alone": {"atoms_in_a_cell": {"As": 42, "Se": 63}, "density_g_per_cm3": 4.47, "r²SCAN_permittivity_at_Γ_as_a_median_of_three_cells": {"static": 10.57, "optical": 7.47}, "gap_at_Γ_eV": {"r²SCAN": 1.52, "r²SCAN+rVV10": 1.5, "PBEsol": 1.23, "HSE06": 2.0, "DD-PBE0": 2.0}, "flaws_summed_over_these_cells": {"As with 4 bonds": 1, "Se with 3 bonds": 2, "Se with 1 bonds": 1}}, "definitions": "A cell's barrier is the highest top on the lowest chain of hops found that takes the guest from its lowest site to a site at least 10 Å away, and counts from the lowest site. The search, in r²SCAN, pulled the guest from the low sites in many directions, ran elastic bands between some of them, converged the saddles that mattered, and relaxed to both sides of each. The other methods were run only at the first site and r²SCAN's one or two highest tops, so they can miss their own highest. It's that atom's own barrier, with no field and no other defect. The charge is the whole cell's, and the barrier has no correction for its images. The film's strain energy is that of its atoms as they stand, with the guest taken away, over the untouched film. Its lasting change compares the last site with the first, each emptied and relaxed. Two of the film's atoms count as bonded up to 0.33 Å over their covalent radii's sum, unless both are Si, Ge, B or P and they share two or more N, O or C neighbours. A bond is listed as broken or made only if their distance also changes by over 0.5 Å, and a metal's contacts with metals, Si or Ge aren't listed.", "this_charge's_mean_energy_over_the_stablest_at_mid-gap_eV": {"r²SCAN": 0.0, "HSE06": 0.0}, "mean_barrier_eV": {"r²SCAN": 1.25, "r²SCAN+rVV10": 1.25, "PBEsol": 0.81, "HSE06": 1.29, "DD-PBE0": 1.16}, "methods_spread_percent_of_r²SCAN's": 38, "methods_agree_on_the_cells'_order": false, "rates": {"about": "log₁₀ of the rate a second of such a move, from each method's mean barrier, with an assumed prefactor of 10¹³ a second, no field, and the film and the charge unchanged. An error of 0.2 eV is 1.5 powers of ten at 400 °C.", "100 °C": {"r²SCAN": -3.9, "r²SCAN+rVV10": -3.9, "PBEsol": 2.1, "HSE06": -4.4, "DD-PBE0": -2.7, "r²SCAN's_slowest_and_fastest_cells": [-7.6, -0.3]}, "400 °C": {"r²SCAN": 3.6, "r²SCAN+rVV10": 3.6, "PBEsol": 6.9, "HSE06": 3.3, "DD-PBE0": 4.3, "r²SCAN's_slowest_and_fastest_cells": [1.6, 5.6]}}, "by_cell": {"cell 1": {"search": "139 pulls and 4 bands met 70 sites and 14 converged saddles, in 6,619 force calls, of which the last 3,868 gained little or nothing.", "barrier_eV": {"r²SCAN": 0.98, "r²SCAN+rVV10": 0.99, "PBEsol": 0.86, "HSE06": 0.98, "DD-PBE0": 0.9}, "r²SCAN": {"lowest_site": {"film's_bonds_changed": {"broken": {"As–Se": 4, "Se–Se": 1}, "made": {"As–Se": 4}}, "neighbours_Å": "Se 3.08, Se 3.13, Se 3.17, Se 3.25, Se 3.31, Se 3.32, Se 3.38, Se 3.42", "guest's_Bader_charge_e": 1.53, "cell's_moment_μB": 0, "film's_strain_energy_eV": 1.78, "atoms_within_3.6_Å_of_the_guest_xyz": "Se 0.36 3.05 -0.28; Se 2.57 0.98 1.50; Se -0.05 -2.03 -2.44; Se -2.36 1.63 1.52; Se -2.20 1.02 -2.26; Se -2.94 -1.48 -0.37; Se 0.35 -1.28 3.11; Se 2.19 -2.58 0.48"}, "highest_top": {"distance_from_the_lowest_site_Å": 9.9, "film's_bonds_changed_since_then": {"broken": {"As–Se": 4}, "made": {"As–Se": 3}}, "neighbours_Å": "Se 2.97, Se 3.12, Se 3.21, As 3.22, Se 3.24, As 3.25", "guest's_Bader_charge_e": 1.53, "cell's_moment_μB": 0, "film's_strain_energy_eV": 2.33, "atoms_within_3.6_Å_of_the_guest_xyz": "Se 2.64 -0.93 1.00; Se -2.90 0.02 1.14; Se 2.08 2.22 -1.03; As -0.23 2.90 -1.38; Se 0.13 0.64 3.17; As -1.44 -2.91 0.02"}, "hops": [{"top_eV": 0.93, "neighbours_at_the_top_Å": "Se 2.93, Se 3.07, Se 3.09, Se 3.20, Se 3.39, As 3.45, As 3.51, Se 3.63", "next_site_eV": 0.17, "neighbours_there_Å": "Se 3.00, Se 3.04, Se 3.08, Se 3.12, Se 3.23, As 3.38, Se 3.42, Se 3.61", "guest_moves_Å": 5.5, "film's_largest_move_Å": 0.9, "lesser_sites_passed": 2}, {"top_eV": 0.61, "neighbours_at_the_top_Å": "Se 2.92, Se 3.06, Se 3.19, Se 3.36, Se 3.38, Se 3.50, As 3.71", "next_site_eV": 0.18, "neighbours_there_Å": "Se 3.01, Se 3.17, Se 3.17, Se 3.20, Se 3.21, Se 3.32", "guest_moves_Å": 3.1, "film's_largest_move_Å": 2.2, "lesser_sites_passed": 1}, {"top_eV": 0.98, "neighbours_at_the_top_Å": "Se 2.97, Se 3.12, Se 3.21, As 3.22, Se 3.24, As 3.25", "next_site_eV": 0.88, "neighbours_there_Å": "Se 3.00, Se 3.04, Se 3.08, As 3.27, Se 3.31, Se 3.32, As 3.39, As 3.40, As 3.55", "guest_moves_Å": 6.2, "film's_largest_move_Å": 2.0, "lesser_sites_passed": 3}], "film's_bonds_changed_at_the_end": {"broken": {"As–Se": 3}, "made": {"As–Se": 3, "Se–Se": 1}}, "lasting_change_in_the_film_eV": 0.51}}, "cell 2": {"search": "81 pulls and 2 bands met 73 sites and 12 converged saddles, in 5,256 force calls, of which the last 3,582 gained little or nothing.", "barrier_eV": {"r²SCAN": 1.52, "r²SCAN+rVV10": 1.5, "PBEsol": 0.75, "HSE06": 1.61, "DD-PBE0": 1.42}, "r²SCAN": {"lowest_site": {"film's_bonds_changed": {"broken": {"As–Se": 3}, "made": {"As–As": 1, "As–Se": 1}}, "neighbours_Å": "Se 3.07, Se 3.11, Se 3.12, Se 3.20, Se 3.27, Se 3.31, Se 3.32", "guest's_Bader_charge_e": 1.54, "cell's_moment_μB": 0, "film's_strain_energy_eV": 1.82, "atoms_within_3.6_Å_of_the_guest_xyz": "Se 0.08 3.06 0.16; Se -2.39 0.11 1.98; Se -2.22 0.63 -2.10; Se 2.33 -0.83 -2.03; Se 0.98 1.43 2.78; Se -1.74 -2.76 -0.56; Se 1.18 -2.52 1.80"}, "highest_top": {"distance_from_the_lowest_site_Å": 10.6, "film's_bonds_changed_since_then": {"broken": {"As–Se": 2}, "made": {"As–Se": 3}}, "neighbours_Å": "Se 2.87, Se 3.01, Se 3.05, Se 3.15, Se 3.17, Se 3.24, As 3.35, As 3.51", "guest's_Bader_charge_e": 1.49, "cell's_moment_μB": 0, "film's_strain_energy_eV": 2.69, "atoms_within_3.6_Å_of_the_guest_xyz": "Se -2.42 -1.00 1.20; Se 2.23 0.53 1.94; Se -1.23 2.79 0.21; Se -2.21 -0.57 -2.18; Se 1.40 -1.79 -2.20; Se 0.89 1.66 -2.63; As 2.82 0.23 -1.79; As -0.13 -0.35 -3.49"}, "hops": [{"top_eV": 1.29, "neighbours_at_the_top_Å": "Se 3.04, Se 3.06, As 3.12, Se 3.24, Se 3.34, Se 3.43, Se 3.58, Se 3.65", "next_site_eV": 0.53, "neighbours_there_Å": "Se 3.06, Se 3.08, Se 3.10, Se 3.16, Se 3.24, As 3.34, Se 3.36, As 3.47", "guest_moves_Å": 4.5, "film's_largest_move_Å": 2.0}, {"top_eV": 1.25, "neighbours_at_the_top_Å": "Se 2.96, Se 3.01, Se 3.04, Se 3.06, Se 3.41", "next_site_eV": 0.64, "neighbours_there_Å": "Se 3.01, Se 3.11, Se 3.14, Se 3.18, Se 3.23, Se 3.26, Se 3.27", "guest_moves_Å": 4.5, "film's_largest_move_Å": 1.2}, {"top_eV": 1.52, "neighbours_at_the_top_Å": "Se 2.87, Se 3.01, Se 3.05, Se 3.15, Se 3.17, Se 3.24, As 3.35, As 3.51", "next_site_eV": 1.27, "neighbours_there_Å": "Se 3.02, Se 3.05, Se 3.06, Se 3.15, Se 3.26, Se 3.29, Se 3.46, As 3.65", "guest_moves_Å": 1.7, "film's_largest_move_Å": 2.7}], "film's_bonds_changed_at_the_end": {"broken": {"As–Se": 2}, "made": {"As–Se": 3}}, "lasting_change_in_the_film_eV": 0.12}}}, "doubts": ["Some of these results are doubtful; see the notes after them."], "notes_on_the_results": {"doubts": ["At the lowest site in cell 1, the guest binds to or undoes a flaw of the cell's own (As with 4 bonds, Se with 3 bonds), which may hold some of the charge, and may be rarer in a real film.", "In cell 1 the guest leaves the film damaged, so a lower way probably exists, which may be a collective one.", "At the lowest site in cell 2, the guest binds to or undoes a flaw of the cell's own (Se with 1 bonds), which may hold some of the charge, and may be rarer in a real film."]}, "run_times": ["further relaxations at one charge, in r²SCAN at the searches' cutoff, in our DFT code, 2 runs (106 atoms): 93 to 101 s each on one H100.", "a stretch of the search for hops, in r²SCAN at the searches' cutoff, in our DFT code, 2 runs (106 atoms): 519 to 685 s each on one H100.", "single points in r²SCAN, with the search for lower states, in our DFT code, 6 runs (105 to 106 atoms): 592 to 1,999 s each on 8 vCPUs (AMD EPYC 9755).", "single points in r²SCAN, then r²SCAN+rVV10, then PBEsol, with the search for lower states, in our DFT code, 5 runs (106 atoms): 438 to 791 s each on 8 vCPUs (AMD EPYC 9755).", "single points in HSE06, then DD-PBE0, with the search for lower states, in our DFT code, 5 runs (106 atoms): 46 to 50 s each on one H100.", "relaxations of the film with the guest taken out, in r²SCAN at the searches' cutoff, in our DFT code, 2 runs (105 atoms): 648 to 897 s each on 4 vCPUs (AMD EPYC 9755)."]}